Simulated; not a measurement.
{"formula": "LaInSnBi", "space_group": "Pmmm", "property": "electric field gradients and quadrupole couplings", "method": {"name": "r²SCAN+rVV10", "program": "dft", "known_error": "In our tests on 74 crystals, 83 quadrupole couplings of various elements lay typically 10% from the measured ones, and within 25% four times in five, though small ones can be far off."}, "notes": ["The gradients are for atoms at rest. Vzz is the tensor's principal value of largest size. A coupling is the size of eQVzz/h, for the isotope's tabulated quadrupole moment Q (Stone, IAEA, INDC(NDS)-0833, 2021, and for Bi arXiv:2503.19488). The gradients are calculated with harder PAW data than usual, which can change the gradients at elements other than Bi by about a tenth.", "Spin–orbit coupling is left out, which can move the gradients at and beside In, Sn and Bi. In our tests it moved some heavy elements' by next to nothing, and Bi's in Bi₂Se₃ by over half."], "caution": "Some of these results are doubtful; see the notes after them.", "values": {"sites": {"La": {"Vzz_1e21_V_per_m2": -1.94, "asymmetry": 0.98, "isotope": "139La", "quadrupole_coupling_size_MHz": 9.65, "highest_NQR_line_MHz": 1.85}, "In": {"Vzz_1e21_V_per_m2": 8.87, "asymmetry": 0.81, "isotope": "115In", "quadrupole_coupling_size_MHz": 166, "highest_NQR_line_MHz": 26.1}, "Sn": {"Vzz_1e21_V_per_m2": 21.9, "asymmetry": 0.41}, "Bi": {"Vzz_1e21_V_per_m2": 53.8, "asymmetry": 0.21, "Vzz_axis": "along c", "isotope": "209Bi", "quadrupole_coupling_size_MHz": 549, "highest_NQR_line_MHz": 91.2}}}, "structure": {"cell": {"a": 4.729, "b": 4.873, "c": 4.912}, "sites": [["La", "1a", 0, 0, 0], ["In", "1g", 0, 0.5, 0.5], ["Sn", "1d", 0.5, 0, 0.5], ["Bi", "1f", 0.5, 0.5, 0]], "relaxed_in": "r²SCAN+rVV10", "starting_structure": "a calculated one from the Alexandria database"}, "ground_state": {"method": "r²SCAN+rVV10", "program": "dft", "energy_above_hull_meV_per_atom": 24, "magnetic_order": "none"}, "notes_on_the_results": {"notes": ["By Löwdin's projections, Bi's p orbital along the axis of Vzz holds 0.94 electrons, and the two across it 1.13 each on average. These counts move charge from anions to cations, so they compare only between sites with like neighbours, and to about 0.03 electron. In our tests an imbalance of under 0.2 electron followed the gradient poorly.", "At La, In and Sn, a coarser mesh of k-points may change the gradient by up to a quarter, or by 0.04 × 10²¹ V/m² where it is small.", "Where the asymmetry is near 1, Vzz's sign and axis say little."]}, "run_times": {"this_property": ["r²SCAN+rVV10 single point with electric field gradients, 2 runs (4 atoms, 800 eV cutoff): 36 s (3,456 k-points) and 97 s (8,704 k-points) on 16 vCPUs (AMD EPYC).", "r²SCAN+rVV10 single point (4 atoms, 1,764 k-points): 14 s on 16 vCPUs (AMD EPYC).", "Together these used 39 vCPU-minutes."]}}